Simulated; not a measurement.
{"formula": "Ca2InSbN", "space_group": "P4/mmm", "property": "relaxed structure and formation energy", "method": {"name": "r²SCAN", "program": "dft", "known_error": "On compounds other than oxides and halides in our tests, it missed measured formation enthalpies by 0.06 eV per atom and volumes by 1.6% on average. Its competing phases and elements may have used any of our builds. Put on one zero, their energies agreed within 0.13 meV per atom in nine of ten, but about one magnetic run in fifty ended in another state."}, "notes": ["A learned potential took the relaxation's first steps, and DFT finished it. No distortion of lower symmetry was looked for, except any that an order of spins or orbitals brings, so the crystal may be unstable against one.", "The values with spin–orbit coupling rest on a further run, with no atom moved. All the others leave it out.", "The hull is built from a list of measured and predicted phases of these elements, in the same method. Most of those were relaxed by a learned potential and then loosely by DFT, which in a few left the potential's cell as it was.", "The states at the Fermi level are averaged over about 0.1 eV.", "Our list of phases has no other structure of this formula, so none was compared."], "structure": {"cell": {"a": 4.903, "c": 4.619}, "sites": [["Ca", "2e", 0, 0.5, 0.5], ["In", "1a", 0, 0, 0], ["Sb", "1c", 0.5, 0.5, 0], ["N", "1b", 0, 0, 0.5]], "relaxed_in": "r²SCAN", "before_relaxation": {"source": "a calculated one from the Alexandria database", "space_group": "P4/mmm", "cell": {"a": 4.938, "c": 4.656}, "sites": [["Ca", "2e", 0, 0.5, 0.5], ["In", "1a", 0, 0, 0], ["Sb", "1c", 0.5, 0.5, 0], ["N", "1b", 0, 0, 0.5]]}}, "values": {"formation_energy_eV_per_atom": -0.842, "energy_above_hull_meV_per_atom": 99, "cohesive_energy_eV_per_atom": 3.62, "band_gap_eV": 0.0, "states_at_fermi_level_per_eV_per_atom": 0.15, "unenhanced_sommerfeld_coefficient_mJ_per_K2_per_mol_of_atoms": 0.36, "density_g_per_cm3": 4.95, "volume_Å3_per_atom": 22.2, "magnetic_order": "none", "formation_energy_with_spin_orbit_eV_per_atom": -0.841, "band_gap_with_spin_orbit_eV": 0.0, "states_at_fermi_level_with_spin_orbit_per_eV_per_atom": 0.16, "dimensions_of_bonding": 3, "is_polar": false, "nearest_neighbours_Å": {"In–N": 2.31, "Ca–N": 2.45, "Ca–Sb": 3.37}, "neighbours": {"Ca": "2 N at 2.45 Å (180° apart), 4 In at 3.37 Å and 4 Sb at 3.37 Å", "In": "2 N at 2.31 Å (180° apart), 8 Ca at 3.37 Å and 4 Sb at 3.47 Å", "Sb": "8 Ca at 3.37 Å and 4 In at 3.47 Å [cuboctahedron]", "N": "2 In at 2.31 Å and 4 Ca at 2.45 Å [NIn₂Ca₄ octahedron]"}, "shortest_distances_of_other_pairs_Å": {"Ca–Ca": 3.47}, "lowest_mixture_of_other_formulas": [{"formula": "Ca3SbN", "space_group": "Pm-3m", "share_of_atoms": 0.5, "formation_energy_eV_per_atom": -1.299, "structure_is_from": "the Materials Project"}, {"formula": "CaIn2N2", "space_group": "R-3m", "share_of_atoms": 0.25, "formation_energy_eV_per_atom": -0.572, "structure_is_from": "our own calculations"}, {"formula": "CaIn2Sb2", "space_group": "P6_3/mmc", "share_of_atoms": 0.25, "formation_energy_eV_per_atom": -0.593, "structure_is_by_analogy": true}], "energy_above_that_mixture_meV_per_atom": 99}, "notes_on_the_results": {"notes": ["The formation energy is relative to fcc Ca, tetragonal In, rhombohedral Sb and N₂ molecules.", "No moments survive from a start with parallel spins."]}, "run_times": {"relaxation_and_ground_state": ["The learned potential PET-MAD, first guess at the structure, which DFT may not use (5 atoms): 11 s on 4 vCPUs (AMD EPYC).", "r²SCAN single point, 4 runs (5 atoms): from 6 s (288 k-points, light settings) to 11 s (288 k-points, spin-polarised, light settings) on 4 vCPUs (AMD EPYC), summing to 34 s.", "r²SCAN relaxation, 2 runs (5 atoms): 12 s (320 k-points, 5 steps) and 15 s (768 k-points, 4 steps) on 4 vCPUs (Intel Xeon).", "r²SCAN single point with band energies (5 atoms, 384 k-points, bands at 194 k-points): 10 s on 4 vCPUs (AMD EPYC).", "r²SCAN single point with density of states (5 atoms, 250 k-points, 2,000-point k-mesh for the density of states): 15 s on 4 vCPUs (AMD EPYC).", "r²SCAN+SOC single point with density of states (5 atoms, 250 k-points, 2,000-point k-mesh for the density of states): 16 s on 16 vCPUs (AMD EPYC).", "Together these used 11 vCPU-minutes."]}}